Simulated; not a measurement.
{"formula": "YSc4Mg", "space_group": "P4/mmm", "property": "relaxed structure and formation energy", "method": {"name": "r²SCAN", "program": "dft", "known_error": "On alloys and other crystals with few anions or none in our tests, it missed measured formation enthalpies by 0.05 eV per atom and volumes by 1.5% on average. Its competing phases and elements may have used any of our builds. Put on one zero, their energies agreed within 0.13 meV per atom in nine of ten, but about one magnetic run in fifty ended in another state."}, "notes": ["A learned potential took the relaxation's first steps, and DFT finished it. No distortion of lower symmetry was looked for, except any that an order of spins or orbitals brings, so the crystal may be unstable against one.", "The hull is built from a list of measured and predicted phases of these elements, in the same method. Most of those were relaxed by a learned potential and then loosely by DFT, which in a few left the potential's cell as it was.", "In our tests the cohesive energies of 22 transition metals missed by 0.4 eV per atom on average, and a compound carries its elements' errors in proportion.", "The states at the Fermi level are averaged over about 0.1 eV.", "A label such as Sc1 counts that element's sites, in the structure's order.", "The formation energy is relative to hcp Y (ferromagnetic in r²SCAN, unlike the real metal; the moments lower that metal by about 40 meV per Y atom), hcp Sc (ferromagnetic in r²SCAN, unlike the real metal; the moments lower that metal by about 40 meV per Sc atom) and hcp Mg.", "Our list of phases has no other structure of this formula, so none was compared.", "r²SCAN can give a metal moments that are too large, or that the real one lacks, and can choose the wrong order."], "caution": "Some of these results are doubtful; see the notes after them.", "values": {"formation_energy_eV_per_atom": 0.038, "energy_above_hull_meV_per_atom": 76, "cohesive_energy_eV_per_atom": 3.62, "band_gap_eV": 0.0, "states_at_fermi_level_per_eV_per_atom": 0.91, "unenhanced_sommerfeld_coefficient_mJ_per_K2_per_mol_of_atoms": 2.15, "density_g_per_cm3": 3.13, "volume_Å3_per_atom": 25.89, "magnetic_order": "ferrimagnetic", "kind_of_order_is_decided_in_this_method": false, "net_moment_μB_per_formula_unit": 0.77, "dimensions_of_bonding": 3, "is_polar": false, "nearest_neighbours_Å": {"Sc–Mg": 3.15, "Sc–Sc": 3.18, "Y–Sc": 3.42}, "neighbours": {"Y": "8 Sc at 3.42 Å and 4 Y at 3.54 Å [cuboctahedron]", "Sc1": "4 Mg at 3.15 Å and 8 Sc (4 at 3.18 and 4 at 3.54 Å)", "Sc2": "8 Sc (4 at 3.18 and 4 at 3.54 Å) and 4 Y at 3.42 Å", "Mg": "8 Sc at 3.15 Å and 4 Mg at 3.54 Å"}, "lowest_mixture_of_other_formulas": [{"formula": "Sc", "share_of_atoms": 0.667}, {"formula": "YMg", "space_group": "Pm-3m", "share_of_atoms": 0.333, "formation_energy_eV_per_atom": -0.112, "structure_is_from": "the Materials Project"}], "energy_above_that_mixture_meV_per_atom": 76}, "structure": {"cell": {"a": 3.542, "c": 12.381}, "sites": [["Y", "1a", 0, 0, 0], ["Sc", "2g", 0, 0, 0.3459], ["Sc", "2h", 0.5, 0.5, 0.1875], ["Mg", "1d", 0.5, 0.5, 0.5]], "relaxed_in": "r²SCAN", "before_relaxation": {"source": "a calculated one from the Alexandria database", "space_group": "P4/mmm", "cell": {"a": 3.343, "c": 13.659}, "sites": [["Y", "1a", 0, 0, 0], ["Sc", "2g", 0, 0, 0.3413], ["Sc", "2h", 0.5, 0.5, 0.1803], ["Mg", "1d", 0.5, 0.5, 0.5]]}}, "notes_on_the_results": {"notes": ["The magnetic order is undecided, since the lowest states are too close to rank with confidence."]}, "run_times": {"relaxation_and_ground_state": ["The learned potential PET-MAD, first guess at the structure, which DFT may not use (6 atoms): 14 s on 4 vCPUs (AMD EPYC).", "r²SCAN single point, 17 runs: from 7 s (6 atoms, 196 k-points, light settings) to 84 s (12 atoms, 128 k-points, spin-polarised, light settings) on 4 vCPUs (AMD EPYC), summing to 8.0 min.", "r²SCAN single point, 2 runs (12 atoms, 288 k-points, spin-polarised): 14 to 17 s each on 16 vCPUs (AMD EPYC).", "r²SCAN relaxation, 4 runs (spin-polarised): from 9 s (6 atoms, 256 k-points, 2 steps) to 25 s (6 atoms, 256 k-points, 10 steps) on 16 vCPUs (AMD EPYC), summing to 73 s.", "r²SCAN single point, 6 runs (12 atoms, spin-polarised, light settings): from 21 s (100 k-points) to 33 s (128 k-points) on 4 vCPUs (AMD EPYC), summing to 2.8 min.", "r²SCAN single point with band energies (6 atoms, 576 k-points, bands at 156 k-points, spin-polarised): 17 s on 16 vCPUs (AMD EPYC).", "Together these used 76 vCPU-minutes."]}}